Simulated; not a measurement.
{"formula": "RhInSn", "space_group": "I4/mmm", "property": "plasma frequency and Fermi velocity", "method": {"name": "r²SCAN", "program": "The DFT code and BoltzTraP2 26.3.1", "known_error": "In our tests on 28 metals, its plasma frequencies missed the measured ones by 13% in the median and were mostly too high, most of all in the magnets Fe and FeSn, at 1.7 and 2.6 times the measured."}, "notes": ["BoltzTraP2 interpolated the bands from 161 irreducible k-points. The sums over the Fermi surface are at 300 K, without spin–orbit coupling. The plasma frequency is Drude's, unscreened. All electrons are taken to have one mean free path λ, which isn't calculated. Correlations that make electrons heavier are left out."], "values": {"plasma_frequency_eV": 5.2, "rms_fermi_velocity_1e5_m_per_s": 6.39, "resistivity_times_mean_free_path_1e-16_ohm_m2": 12.7, "lowest_plasma_frequency_eV": 4.06, "highest_plasma_frequency_eV": 5.69, "resistivity_times_mean_free_path_along_best_axis_1e-16_ohm_m2": 10.9, "resistivity_times_mean_free_path_along_worst_axis_1e-16_ohm_m2": 19.2}, "structure": {"cell": {"a": 4.459, "c": 12.743}, "sites": [["Rh", "4e", 0, 0, 0.1238], ["In", "4c", 0, 0.5, 0], ["Sn", "4d", 0, 0.5, 0.25]], "relaxed_in": "r²SCAN", "starting_structure": "a calculated one, made by putting other elements into a structure from the Materials Project or the Crystallography Open Database and relaxing it with the learned potential PET-OMat"}, "ground_state": {"method": "r²SCAN", "program": "dft", "energy_above_hull_meV_per_atom": 48, "magnetic_order": "none"}, "notes_on_the_results": {"notes": ["The plasma frequency is 5.69 eV in the ab plane and 4.06 along c, with a root mean square of 5.20. On their own k-mesh, these sums have 0.53 states per eV and atom at the Fermi level.", "The resistivity times λ is 10.9 × 10⁻¹⁶ Ω m² in the ab plane and 19.2 along c, with a harmonic mean of 12.7."]}, "run_times": {"this_property": ["r²SCAN single point with band energies, 2 runs (6 atoms, 400 k-points): 9 s (bands at 65 k-points) and 13 s (bands at 161 k-points) on 4 vCPUs (AMD EPYC).", "r²SCAN single point with band energies (6 atoms, 400 k-points, bands at 320 k-points): 6 s on 16 vCPUs (AMD EPYC).", "BoltzTraP2, band interpolation and Boltzmann transport, 2 runs (6 atoms, 5 bands): 13 s (161 irreducible k-points) and 14 s (65 irreducible k-points) on 4 vCPUs (AMD EPYC).", "Together these used 4.9 vCPU-minutes."]}}